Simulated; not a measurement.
{"series": "HfO2 with 2 X on cation sites and 2 anion vacancies, in a cell of 32 formula units, as a (001) film at -2% strain", "what_changes": "the element X", "about": "These values are gathered from the members' own records, and the series may have further members that aren't given here. A pair of members is compared in the methods that have both. The methods disagree on it if two put it in opposite orders, each by more than any stated margin, and it's otherwise too close to tell if one is within that margin. Signs are counted likewise. A percentage is null where the mean size is within the margin. Agreement between methods doesn't show that they're right.", "quantities": [{"quantity": "the monoclinic (P2₁/c) phase's energy over that of the polar phase in the film's named orientation, in meV per formula unit", "methods_and_checks": ["DFT, from structures that the learned potential PET-MAD proposed. Each semilocal functional has its own relaxations, and any other method is a single point on those of r²SCAN+rVV10. A film is a bulk cell, strained from its own composition's stress-free polar phase. This phase takes its lowest orientation on that plane in r²SCAN+rVV10, while the polar one that it's set against isn't turned. The other methods mostly keep that orientation, which needn't be their lowest. The nearest checks against measurements follow, for r²SCAN+rVV10. The tetragonal phase's energy over the monoclinic's at 0 K, against the heats of that change in hot HfO2 and ZrO2: 28% too high on 2 values (mark 30%); the change is 98% off. This missed our marks. Whether the dopants with which one lab found a high remanent polarisation (Y, La, Sr, Ba, Nd, Sm and Er) favour polar over monoclinic HfO2, at 6.25%, more than those with a low one (Al, Ga, In, Mg, Co and Ni): 42 of 42 pairs go the right way. This met our marks. The order within either group wasn't tested. Which way HfO2's phases move with more Y, Sr, Ba, Mg or Ce, against experiment: 5 of 6 go the right way. This met our marks. The wrong one is Mg's."], "members": [{"member": "Sr", "r²SCAN": -5.6, "PBEsol": -6.0, "LDA": 7.0, "HSE06": -12.4}, {"member": "Mg", "r²SCAN": -51.8, "PBEsol": -49.5, "LDA": -38.4, "HSE06": -56.5}, {"member": "Ca", "r²SCAN": -25.6, "PBEsol": -25.6, "LDA": -14.3, "HSE06": -31.3}, {"member": "Ba", "note": "Its own record lists a doubt. The cell that is listed as the monoclinic phase is strongly distorted, and lies 36% of the way to the tetragonal phase.", "r²SCAN": 0.4, "PBEsol": 6.8, "LDA": 22.6, "HSE06": -11.8}]}, {"quantity": "the tetragonal (P4₂/nmc) phase's energy over that of the polar phase in the film's named orientation, in meV per formula unit", "methods_and_checks": ["DFT, from structures that the learned potential PET-MAD proposed. Each semilocal functional has its own relaxations, and any other method is a single point on those of r²SCAN+rVV10. A film is a bulk cell, strained from its own composition's stress-free polar phase. This phase takes its lowest orientation on that plane in r²SCAN+rVV10, while the polar one that it's set against isn't turned. The other methods mostly keep that orientation, which needn't be their lowest. The nearest checks against measurements follow, for r²SCAN+rVV10. The tetragonal phase's energy over the monoclinic's at 0 K, against the heats of that change in hot HfO2 and ZrO2: 28% too high on 2 values (mark 30%); the change is 98% off. This missed our marks. Whether the dopants with which one lab found a high remanent polarisation (Y, La, Sr, Ba, Nd, Sm and Er) favour polar over monoclinic HfO2, at 6.25%, more than those with a low one (Al, Ga, In, Mg, Co and Ni): 42 of 42 pairs go the right way. This met our marks. The order within either group wasn't tested. Which way HfO2's phases move with more Y, Sr, Ba, Mg or Ce, against experiment: 5 of 6 go the right way. This met our marks. The wrong one is Mg's."], "members": [{"member": "Sr", "note": "No value, as the tetragonal phase distorted past our own limits for counting it as that phase."}, {"member": "Mg", "note": "Its own record lists a doubt. The cell that is listed as tetragonal is so only on average. It has distorted with the cell's own period, and only 53% of the Hf and Zr that could have eight bonds keep them. An undistorted tetragonal phase would lie higher.", "r²SCAN": 7.3, "PBEsol": 1.7, "LDA": -7.0, "HSE06": -3.1}, {"member": "Ca", "note": "Its own record lists a doubt. The cell that is listed as tetragonal is so only on average. It has distorted with the cell's own period, and only 36% of the Hf and Zr that could have eight bonds keep them. An undistorted tetragonal phase would lie higher.", "r²SCAN": -4.0, "PBEsol": -7.6, "LDA": -14.5, "HSE06": -10.7}, {"member": "Ba", "note": "Its own record lists a doubt. The cell that is listed as tetragonal is so only on average. It has distorted with the cell's own period, and only 31% of the Hf and Zr that could have eight bonds keep them. An undistorted tetragonal phase would lie higher.", "r²SCAN": 9.1, "PBEsol": 2.7, "LDA": 0.5, "HSE06": -3.1}]}, {"quantity": "the best-oriented polar phase's energy over that of the polar phase in the film's named orientation, in meV per formula unit", "methods_and_checks": ["DFT, from structures that the learned potential PET-MAD proposed. Each semilocal functional has its own relaxations, and any other method is a single point on those of r²SCAN+rVV10. A film is a bulk cell, strained from its own composition's stress-free polar phase. This phase takes its lowest orientation on that plane in r²SCAN+rVV10, while the polar one that it's set against isn't turned. The other methods mostly keep that orientation, which needn't be their lowest. The nearest checks against measurements follow, for r²SCAN+rVV10. The tetragonal phase's energy over the monoclinic's at 0 K, against the heats of that change in hot HfO2 and ZrO2: 28% too high on 2 values (mark 30%); the change is 98% off. This missed our marks. Whether the dopants with which one lab found a high remanent polarisation (Y, La, Sr, Ba, Nd, Sm and Er) favour polar over monoclinic HfO2, at 6.25%, more than those with a low one (Al, Ga, In, Mg, Co and Ni): 42 of 42 pairs go the right way. This met our marks. The order within either group wasn't tested. Which way HfO2's phases move with more Y, Sr, Ba, Mg or Ce, against experiment: 5 of 6 go the right way. This met our marks. The wrong one is Mg's."], "members": [{"member": "Sr", "r²SCAN+rVV10": -24.0, "r²SCAN": -23.2, "PBEsol": -23.0, "LDA": -24.1, "HSE06": -33.2}, {"member": "Mg", "r²SCAN+rVV10": -26.3, "r²SCAN": -25.9, "PBEsol": -25.2, "LDA": -25.9, "HSE06": -34.3}, {"member": "Ca", "r²SCAN+rVV10": -25.2, "r²SCAN": -24.4, "PBEsol": -24.0, "LDA": -25.3, "HSE06": -33.4}, {"member": "Ba", "r²SCAN+rVV10": -22.5, "r²SCAN": -21.6, "PBEsol": -21.7, "LDA": -22.7, "HSE06": -32.2}], "agreement": {"margin": 2.0, "all methods": {"on_each_member's_sign": {"agree": 4, "disagree": 0}, "on_each_pair's_order": {"agree": 1, "disagree": 0, "too_close_to_tell": 5}}, "r²SCAN against r²SCAN+rVV10": {"on_each_member's_sign": {"agree": 4, "disagree": 0}, "on_each_pair's_order": {"agree": 3, "disagree": 0, "too_close_to_tell": 3}, "mean_difference": 0.725, "mean_absolute_difference_as_percent_of_the_mean_size": 3.0, "mean_absolute_difference_in_changes_between_members_as_percent_of_their_mean_size": 11.9}, "PBEsol against r²SCAN+rVV10": {"on_each_member's_sign": {"agree": 4, "disagree": 0}, "on_each_pair's_order": {"agree": 3, "disagree": 0, "too_close_to_tell": 3}, "mean_difference": 1.03, "mean_absolute_difference_as_percent_of_the_mean_size": 4.2, "mean_absolute_difference_in_changes_between_members_as_percent_of_their_mean_size": 10.3}, "LDA against r²SCAN+rVV10": {"on_each_member's_sign": {"agree": 4, "disagree": 0}, "on_each_pair's_order": {"agree": 2, "disagree": 0, "too_close_to_tell": 4}, "mean_difference": 0.0, "mean_absolute_difference_as_percent_of_the_mean_size": 0.8, "mean_absolute_difference_in_changes_between_members_as_percent_of_their_mean_size": 14.3}, "HSE06 against r²SCAN+rVV10": {"on_each_member's_sign": {"agree": 4, "disagree": 0}, "on_each_pair's_order": {"agree": 1, "disagree": 0, "too_close_to_tell": 5}, "mean_difference": -8.78, "mean_absolute_difference_as_percent_of_the_mean_size": 35.8, "mean_absolute_difference_in_changes_between_members_as_percent_of_their_mean_size": 48.4}}}, {"quantity": "the polar phase's gap, in eV", "methods_and_checks": ["DFT, from structures that the learned potential PET-MAD proposed. Each semilocal functional has its own relaxations, and any other method is a single point on those of r²SCAN+rVV10. A film is a bulk cell, strained from its own composition's stress-free polar phase. The gap counts a defect's level. The nearest checks against measurements follow. The HSE06 gap, against a film of Hf0.5Zr0.5O2: 6% too high on 1 value (mark 10%). This met our marks."], "members": [{"member": "Sr", "r²SCAN+rVV10": 4.16, "r²SCAN": 4.21, "PBEsol": 3.65, "HSE06": 5.27}, {"member": "Mg", "r²SCAN+rVV10": 4.36, "r²SCAN": 4.39, "PBEsol": 3.86, "LDA": 3.9, "HSE06": 5.5}, {"member": "Ca", "r²SCAN+rVV10": 4.04, "r²SCAN": 4.12, "PBEsol": 3.62, "LDA": 3.59, "HSE06": 5.2}, {"member": "Ba", "r²SCAN+rVV10": 4.41, "r²SCAN": 4.45, "PBEsol": 3.84, "LDA": 3.82, "HSE06": 5.49}]}, {"quantity": "the barrier to uniform reversal by the tetragonal structure, in meV per formula unit", "methods_and_checks": ["DFT, from structures that the learned potential PET-MAD proposed. Each semilocal functional has its own relaxations, and any other method is a single point on those of r²SCAN+rVV10. A film is a bulk cell, strained from its own composition's stress-free polar phase. A barrier is its top over the starting state, so it leaves out the larger climb from any lower structure on the way. Barriers have no measured values. The nearest checks against measurements follow, for r²SCAN+rVV10. The steepest slope of a uniform reversal's energy against its polarisation, on the route where it's least, against the coercive fields along c of (111) HfO2 films with Ce, Y or Zr: 7.7 times as large on 5 values (mark 50%). This missed our marks. Films switch by nuclei and moving walls."], "members": [{"member": "Sr", "note": "Its own record lists a doubt. In LDA, the reversed state of the route by the tetragonal structure relaxed to a structure nearer to the tetragonal phase.", "r²SCAN+rVV10": 80.8, "r²SCAN": 78.5, "PBEsol": 70.0, "HSE06": 70.9}, {"member": "Mg", "r²SCAN+rVV10": 47.9, "r²SCAN": 49.5, "PBEsol": 43.3, "LDA": 39.2, "HSE06": 42.8}, {"member": "Ca", "r²SCAN+rVV10": 61.1, "r²SCAN": 62.5, "PBEsol": 55.3, "LDA": 50.4, "HSE06": 55.0}, {"member": "Ba", "note": "No value, as the reversed state relaxed to a structure nearer to the tetragonal phase."}], "agreement": {"margin": 2.0, "all methods": {"on_each_member's_sign": {"agree": 3, "disagree": 0}, "on_each_pair's_order": {"agree": 3, "disagree": 0}}, "r²SCAN against r²SCAN+rVV10": {"on_each_member's_sign": {"agree": 3, "disagree": 0}, "on_each_pair's_order": {"agree": 3, "disagree": 0}, "mean_difference": 0.233, "mean_absolute_difference_as_percent_of_the_mean_size": 2.8, "mean_absolute_difference_in_changes_between_members_as_percent_of_their_mean_size": 11.9}, "PBEsol against r²SCAN+rVV10": {"on_each_member's_sign": {"agree": 3, "disagree": 0}, "on_each_pair's_order": {"agree": 3, "disagree": 0}, "mean_difference": -7.07, "mean_absolute_difference_as_percent_of_the_mean_size": 11.2, "mean_absolute_difference_in_changes_between_members_as_percent_of_their_mean_size": 18.8}, "HSE06 against r²SCAN+rVV10": {"on_each_member's_sign": {"agree": 3, "disagree": 0}, "on_each_pair's_order": {"agree": 3, "disagree": 0}, "mean_difference": -7.03, "mean_absolute_difference_as_percent_of_the_mean_size": 11.1, "mean_absolute_difference_in_changes_between_members_as_percent_of_their_mean_size": 14.6}, "LDA against r²SCAN+rVV10": {"on_each_member's_sign": {"agree": 2, "disagree": 0}, "on_each_pair's_order": {"agree": 1, "disagree": 0}, "mean_difference": -9.7, "mean_absolute_difference_as_percent_of_the_mean_size": 17.8, "mean_absolute_difference_in_changes_between_members_as_percent_of_their_mean_size": 15.2}}}, {"quantity": "the barrier to uniform reversal across the cation planes, in meV per formula unit", "methods_and_checks": ["DFT, from structures that the learned potential PET-MAD proposed. Each semilocal functional has its own relaxations, and any other method is a single point on those of r²SCAN+rVV10. A film is a bulk cell, strained from its own composition's stress-free polar phase. A barrier is its top over the starting state, so it leaves out the larger climb from any lower structure on the way. Barriers have no measured values. The nearest checks against measurements follow, for r²SCAN+rVV10. The steepest slope of a uniform reversal's energy against its polarisation, on the route where it's least, against the coercive fields along c of (111) HfO2 films with Ce, Y or Zr: 7.7 times as large on 5 values (mark 50%). This missed our marks. Films switch by nuclei and moving walls."], "members": [{"member": "Sr", "note": "Its own record lists a doubt. In PBEsol the band across the cation planes settled on another way than in r²SCAN+rVV10, so its top (124.8 meV per formula unit) isn't counted as this route's barrier. In LDA the band across the cation planes settled on another way than in r²SCAN+rVV10, so its top (121.9 meV per formula unit) isn't counted as this route's barrier.", "r²SCAN+rVV10": 126.6, "r²SCAN": 136.7, "HSE06": 141.8}, {"member": "Mg", "r²SCAN+rVV10": 150.3, "r²SCAN": 155.6, "PBEsol": 144.8, "LDA": 144.7, "HSE06": 163.7}, {"member": "Ca", "r²SCAN+rVV10": 133.6, "r²SCAN": 143.8, "PBEsol": 131.6, "LDA": 129.1, "HSE06": 151.1}, {"member": "Ba", "r²SCAN+rVV10": 127.4, "r²SCAN": 132.7, "PBEsol": 126.0, "LDA": 129.2, "HSE06": 139.2}], "agreement": {"margin": 2.0, "all methods": {"on_each_member's_sign": {"agree": 4, "disagree": 0}, "on_each_pair's_order": {"agree": 4, "disagree": 0, "too_close_to_tell": 2}}, "r²SCAN against r²SCAN+rVV10": {"on_each_member's_sign": {"agree": 4, "disagree": 0}, "on_each_pair's_order": {"agree": 5, "disagree": 0, "too_close_to_tell": 1}, "mean_difference": 7.72, "mean_absolute_difference_as_percent_of_the_mean_size": 5.7, "mean_absolute_difference_in_changes_between_members_as_percent_of_their_mean_size": 25.2}, "HSE06 against r²SCAN+rVV10": {"on_each_member's_sign": {"agree": 4, "disagree": 0}, "on_each_pair's_order": {"agree": 5, "disagree": 0, "too_close_to_tell": 1}, "mean_difference": 14.5, "mean_absolute_difference_as_percent_of_the_mean_size": 10.8, "mean_absolute_difference_in_changes_between_members_as_percent_of_their_mean_size": 24.5}, "PBEsol against r²SCAN+rVV10": {"on_each_member's_sign": {"agree": 3, "disagree": 0}, "on_each_pair's_order": {"agree": 3, "disagree": 0}, "mean_difference": -2.97, "mean_absolute_difference_as_percent_of_the_mean_size": 2.2, "mean_absolute_difference_in_changes_between_members_as_percent_of_their_mean_size": 17.9}, "LDA against r²SCAN+rVV10": {"on_each_member's_sign": {"agree": 3, "disagree": 0}, "on_each_pair's_order": {"agree": 2, "disagree": 0, "too_close_to_tell": 1}, "mean_difference": -2.77, "mean_absolute_difference_as_percent_of_the_mean_size": 2.9, "mean_absolute_difference_in_changes_between_members_as_percent_of_their_mean_size": 32.3}}}, {"quantity": "the barrier on the lowest free path found, in meV per formula unit", "methods_and_checks": ["DFT, from structures that the learned potential PET-MAD proposed. Each semilocal functional has its own relaxations, and any other method is a single point on those of r²SCAN+rVV10. A film is a bulk cell, strained from its own composition's stress-free polar phase. A barrier is its top over the starting state, so it leaves out the larger climb from any lower structure on the way. On a free path the rows of atoms needn't reverse in step, so its barrier depends on the cell's size. The main method is r²SCAN+rVV10. The other methods have only the saddle that is highest in the main one. Barriers have no measured values. The nearest checks against measurements follow, for r²SCAN+rVV10. The steepest slope of a uniform reversal's energy against its polarisation, on the route where it's least, against the coercive fields along c of (111) HfO2 films with Ce, Y or Zr: 7.7 times as large on 5 values (mark 50%). This missed our marks. Films switch by nuclei and moving walls."], "members": [{"member": "Sr", "note": "Its own record lists a doubt. In PET-MAD the free path passes through a structure 34 meV per formula unit below both polar states. The barrier that is given counts from the start, and the climb out of that structure is larger.", "r²SCAN+rVV10": 13.0, "r²SCAN": 14.1, "PBEsol": 13.5, "LDA": 14.2, "HSE06": 15.3}, {"member": "Mg", "r²SCAN+rVV10": 37.2, "r²SCAN": 39.1, "PBEsol": 33.8, "LDA": 29.5, "HSE06": 33.2}, {"member": "Ca", "note": "Its own record lists a doubt. In PET-MAD the free path passes through a structure 31 meV per formula unit below both polar states. The barrier that is given counts from the start, and the climb out of that structure is larger.", "r²SCAN+rVV10": 28.1, "r²SCAN": 27.4, "PBEsol": 25.9, "LDA": 28.7, "HSE06": 29.0}, {"member": "Ba", "note": "Not every route had a reversed state to search towards. Its own record lists a doubt. In PET-MAD the free path passes through a structure 37 meV per formula unit below both polar states. The barrier that is given counts from the start, and the climb out of that structure is larger.", "r²SCAN+rVV10": 13.3, "r²SCAN": 14.2, "PBEsol": 13.2, "LDA": 13.9, "HSE06": 14.9}], "agreement": {"margin": 2.0, "all methods": {"on_each_member's_sign": {"agree": 4, "disagree": 0}, "on_each_pair's_order": {"agree": 4, "disagree": 0, "too_close_to_tell": 2}}, "r²SCAN against r²SCAN+rVV10": {"on_each_member's_sign": {"agree": 4, "disagree": 0}, "on_each_pair's_order": {"agree": 5, "disagree": 0, "too_close_to_tell": 1}, "mean_difference": 0.8, "mean_absolute_difference_as_percent_of_the_mean_size": 5.0, "mean_absolute_difference_in_changes_between_members_as_percent_of_their_mean_size": 9.2}, "PBEsol against r²SCAN+rVV10": {"on_each_member's_sign": {"agree": 4, "disagree": 0}, "on_each_pair's_order": {"agree": 5, "disagree": 0, "too_close_to_tell": 1}, "mean_difference": -1.3, "mean_absolute_difference_as_percent_of_the_mean_size": 6.8, "mean_absolute_difference_in_changes_between_members_as_percent_of_their_mean_size": 15.8}, "LDA against r²SCAN+rVV10": {"on_each_member's_sign": {"agree": 4, "disagree": 0}, "on_each_pair's_order": {"agree": 4, "disagree": 0, "too_close_to_tell": 2}, "mean_difference": -1.33, "mean_absolute_difference_as_percent_of_the_mean_size": 11.0, "mean_absolute_difference_in_changes_between_members_as_percent_of_their_mean_size": 30.5}, "HSE06 against r²SCAN+rVV10": {"on_each_member's_sign": {"agree": 4, "disagree": 0}, "on_each_pair's_order": {"agree": 5, "disagree": 0, "too_close_to_tell": 1}, "mean_difference": 0.2, "mean_absolute_difference_as_percent_of_the_mean_size": 9.6, "mean_absolute_difference_in_changes_between_members_as_percent_of_their_mean_size": 22.4}}}, {"quantity": "the polarisation that reverses by the tetragonal structure, in μC/cm²", "methods_and_checks": ["DFT, from structures that the learned potential PET-MAD proposed. Each semilocal functional has its own relaxations, and any other method is a single point on those of r²SCAN+rVV10. A film is a bulk cell, strained from its own composition's stress-free polar phase. The nearest checks against measurements follow, for r²SCAN+rVV10. The polarisation by the tetragonal route, against spontaneous ones inferred from Y-doped HfO2 films: 12% off on 3 values (mark 20%). This met our marks. That polarisation, against √3 times the remanent one of (111) HfO2 films with Ce, Y or Zr: 2.1 times as large on 5 values (mark 20%); the changes are 46% off; 2 of 2 go the right way. This missed our marks. A remanent value counts only the part of a film that is polar and switches."], "members": [{"member": "Sr", "note": "Its own record lists a doubt. In LDA, the reversed state of the route by the tetragonal structure relaxed to a structure nearer to the tetragonal phase.", "r²SCAN+rVV10": 45.6, "r²SCAN": 45.1, "PBEsol": 45.9}, {"member": "Mg", "r²SCAN+rVV10": 50.9, "r²SCAN": 50.1, "PBEsol": 51.3, "LDA": 52.2}, {"member": "Ca", "r²SCAN+rVV10": 47.3, "r²SCAN": 46.8, "PBEsol": 47.8, "LDA": 48.5}, {"member": "Ba", "note": "No value, as the reversed state relaxed to a structure nearer to the tetragonal phase."}], "agreement": {"margin": 0.3, "all methods": {"on_each_member's_sign": {"agree": 3, "disagree": 0}, "on_each_pair's_order": {"agree": 3, "disagree": 0}}, "r²SCAN against r²SCAN+rVV10": {"on_each_member's_sign": {"agree": 3, "disagree": 0}, "on_each_pair's_order": {"agree": 3, "disagree": 0}, "mean_difference": -0.6, "mean_absolute_difference_as_percent_of_the_mean_size": 1.3, "mean_absolute_difference_in_changes_between_members_as_percent_of_their_mean_size": 5.7}, "PBEsol against r²SCAN+rVV10": {"on_each_member's_sign": {"agree": 3, "disagree": 0}, "on_each_pair's_order": {"agree": 3, "disagree": 0}, "mean_difference": 0.4, "mean_absolute_difference_as_percent_of_the_mean_size": 0.8, "mean_absolute_difference_in_changes_between_members_as_percent_of_their_mean_size": 3.8}, "LDA against r²SCAN+rVV10": {"on_each_member's_sign": {"agree": 2, "disagree": 0}, "on_each_pair's_order": {"agree": 1, "disagree": 0}, "mean_difference": 1.25, "mean_absolute_difference_as_percent_of_the_mean_size": 2.5, "mean_absolute_difference_in_changes_between_members_as_percent_of_their_mean_size": 2.8}}}, {"quantity": "the polarisation that reverses across the cation planes, in μC/cm²", "methods_and_checks": ["DFT, from structures that the learned potential PET-MAD proposed. Each semilocal functional has its own relaxations, and any other method is a single point on those of r²SCAN+rVV10. A film is a bulk cell, strained from its own composition's stress-free polar phase. The nearest checks against measurements follow, for r²SCAN+rVV10. The polarisation by the tetragonal route, against spontaneous ones inferred from Y-doped HfO2 films: 12% off on 3 values (mark 20%). This met our marks. That polarisation, against √3 times the remanent one of (111) HfO2 films with Ce, Y or Zr: 2.1 times as large on 5 values (mark 20%); the changes are 46% off; 2 of 2 go the right way. This missed our marks. A remanent value counts only the part of a film that is polar and switches."], "members": [{"member": "Sr", "r²SCAN+rVV10": 61.7, "r²SCAN": 62.7, "PBEsol": 62.2, "LDA": 62.5}, {"member": "Mg", "r²SCAN+rVV10": 69.4, "r²SCAN": 69.7, "PBEsol": 69.0, "LDA": 70.2}, {"member": "Ca", "r²SCAN+rVV10": 64.1, "r²SCAN": 64.6, "PBEsol": 64.0, "LDA": 64.7}, {"member": "Ba", "r²SCAN+rVV10": 59.2, "r²SCAN": 60.5, "PBEsol": 59.7, "LDA": 59.8}], "agreement": {"margin": 0.3, "all methods": {"on_each_member's_sign": {"agree": 4, "disagree": 0}, "on_each_pair's_order": {"agree": 6, "disagree": 0}}, "r²SCAN against r²SCAN+rVV10": {"on_each_member's_sign": {"agree": 4, "disagree": 0}, "on_each_pair's_order": {"agree": 6, "disagree": 0}, "mean_difference": 0.775, "mean_absolute_difference_as_percent_of_the_mean_size": 1.2, "mean_absolute_difference_in_changes_between_members_as_percent_of_their_mean_size": 10.6}, "PBEsol against r²SCAN+rVV10": {"on_each_member's_sign": {"agree": 4, "disagree": 0}, "on_each_pair's_order": {"agree": 6, "disagree": 0}, "mean_difference": 0.125, "mean_absolute_difference_as_percent_of_the_mean_size": 0.6}, "LDA against r²SCAN+rVV10": {"on_each_member's_sign": {"agree": 4, "disagree": 0}, "on_each_pair's_order": {"agree": 6, "disagree": 0}, "mean_difference": 0.7, "mean_absolute_difference_as_percent_of_the_mean_size": 1.1, "mean_absolute_difference_in_changes_between_members_as_percent_of_their_mean_size": 2.4}}}]}